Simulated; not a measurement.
{"formula": "Co2(TeO3)F2", "space_group": "Pnma", "property": "band gap and magnetic moments under pressure", "method": {"name": "r²SCAN+U (U = 2.3 eV on Co), from cells of slightly less and more volume with the shape and atoms relaxed, at 0 K", "program": "dft", "known_error": "In our tests of r²SCAN on nine mostly stiff crystals without moments, the gap's dE/d ln V was on average 1.0 eV from the measured one and its dE/dP 7 meV per GPa, though a soft crystal's error per GPa can be many times that, and those tests say nothing of a magnet's slopes."}, "notes": ["The slopes leave out spin–orbit coupling, which can change them.", "The remaining notes are on the crystal's structure and ground state.", "In our tests on oxides, the gap in r²SCAN with a U missed measured ones by 0.5 eV on average, and was about as often too wide as too narrow.", "r²SCAN+U can choose the wrong magnetic order, or give one to a crystal that really has none."], "structure": {"cell": {"a": 7.444, "b": 10.227, "c": 5.291}, "sites": [["Co", "8d", 0.0866, 0.0666, 0.2422], ["Te", "4c", 0.3013, 0.25, 0.6817], ["O", "4c", 0.1467, 0.25, 0.3935], ["O", "8d", 0.0407, 0.6166, 0.0842], ["F", "8d", 0.1619, 0.5419, 0.5752]], "relaxed_in": "r²SCAN+U (U = 2.3 eV on Co)", "starting_structure": "a measured one from the Crystallography Open Database"}, "values": {"gap_slope_with_pressure_meV_per_GPa": -24.8, "gap_slope_with_log_volume_eV": 1.99, "least_direct_gap_slope_with_log_volume_eV": 1.72, "log_moment_slope_with_log_volume": 0.04, "hydrostatic_bulk_modulus_GPa": 80.2}, "ground_state": {"method": "r²SCAN+U", "program": "dft", "energy_above_hull_meV_per_atom": 0, "band_gap_eV": 3.51, "band_gap_with_spin_orbit_eV": 3.46, "magnetic_order": "antiferromagnetic"}, "notes_on_the_results": {"notes": ["With 2% less and more volume (steps of 0.02 in ln V), and the shape and atoms relaxed, in the same magnetic order, the pressure changes by +1.69 and −1.52 GPa, which is a bulk modulus of 80.2 GPa. Each 1% of volume changes a by 0.32%, b by 0.22% and c by 0.46%.", "The r²SCAN+U gap changes by −39 meV when squeezed and by +40 meV when stretched, so dE/d ln V is 1.99 eV and dE/dP is −24.8 meV per GPa.", "The least direct gap changes by −35 meV when squeezed and by +34 meV when stretched, so its dE/d ln V is 1.72 eV and its dE/dP is −21.4 meV per GPa.", "The integral of the spin density's size, which is 0.74 μB per atom, changes by −0.09% when squeezed and by +0.09% when stretched, so d ln m/d ln V is 0.04."]}, "run_times": {"this_property": ["r²SCAN+U relaxation in a fixed cell, 6 runs (32 atoms, 96 k-points, spin-polarised): from 82 s (3 steps) to 2.5 min (5 steps) on 16 vCPUs (AMD EPYC), summing to 12 min.", "r²SCAN+U single point with band energies, 3 runs (32 atoms, 96 k-points, bands at 35 k-points, spin-polarised): 51 to 60 s each on 16 vCPUs (AMD EPYC), summing to 2.8 min.", "Together these used 3.8 vCPU-hours."]}}